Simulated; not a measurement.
{"series": "Loss of X from SnX2 as a radical, in the gas", "what_changes": "the ligand X", "about": "These values are gathered from the members' own records, and the series may have further members that aren't given here. A pair of members is compared in the methods that have both. The methods disagree on it if two put it in opposite orders, each by more than any stated margin, and it's otherwise too close to tell if one is within that margin. Signs are counted likewise. A percentage is null where the mean size is within the margin. Agreement between methods doesn't show that they're right.", "quantities": [{"quantity": "the reaction's enthalpy at 298 K, in kJ/mol", "methods_and_checks": ["Single points, in Gaussian bases, on PBE0-D3(BJ) structures, with shared vibrational and spin–orbit terms. CCSD(T) is in a triple-zeta basis, with MP2's correction to quadruple zeta. A member may never have been made. The check that follows covers only the members that are marked as within it. On 36 measured main-group bond enthalpies (nearly all to H, halogens or alkyls, and none of them to Ga or In), ωB97M-V is off by a mean of 10 kJ/mol (3.1%), and passes the marks that were set beforehand."], "members": [{"member": "SnCp2 (X = Cp)", "ωB97M-V": 268.3, "PBE0-D3(BJ)": 267.4, "r²SCAN-D4": 257.5, "ωB97M(2)": 284.1, "CCSD(T)": 277.7}, {"member": "Sn(MeCp)2 (X = MeCp, methylcyclopentadienyl)", "ωB97M-V": 257.2, "PBE0-D3(BJ)": 254.4, "r²SCAN-D4": 243.0, "ωB97M(2)": 274.7, "CCSD(T)": 270.7}, {"member": "Sn(EtCp)2 (X = EtCp, ethylcyclopentadienyl)", "ωB97M-V": 261.1, "PBE0-D3(BJ)": 257.7, "r²SCAN-D4": 245.4, "ωB97M(2)": 277.7, "CCSD(T)": 273.4}, {"member": "Sn(iPrCp)2 (X = iPrCp, isopropylcyclopentadienyl)", "ωB97M-V": 266.7, "PBE0-D3(BJ)": 261.2, "r²SCAN-D4": 250.0, "ωB97M(2)": 283.8, "CCSD(T)": 279.0}, {"member": "Sn(C5Me5)2 (X = C5Me5, pentamethylcyclopentadienyl)", "ωB97M-V": 234.1, "PBE0-D3(BJ)": 229.9, "r²SCAN-D4": 215.9, "ωB97M(2)": 253.8}, {"member": "Sn(allyl)2 (X = allyl, allyl)", "note": "The DFT code warned of allyl in CCSD(T) (reference not lowest), so that method's value is less sure.", "ωB97M-V": 180.1, "PBE0-D3(BJ)": 170.8, "r²SCAN-D4": 156.2, "ωB97M(2)": 187.0, "CCSD(T)": 181.4}, {"member": "SnH2 (X = H)", "note": "It's within the check. SnH has a degenerate ground state, whose spin–orbit lowering (about 13 kJ/mol to first order) is treated only roughly, and may be missed in part or wholly. Every method shares that error.", "ωB97M-V": 252.6, "PBE0-D3(BJ)": 244.2, "r²SCAN-D4": 247.1, "ωB97M(2)": 252.7, "CCSD(T)": 252.9}, {"member": "SnMe2 (X = Me)", "note": "It's within the check. SnMe has a degenerate ground state, whose spin–orbit lowering (about 13 kJ/mol to first order) is treated only roughly, and may be missed in part or wholly. Every method shares that error.", "ωB97M-V": 230.8, "PBE0-D3(BJ)": 225.2, "r²SCAN-D4": 211.5, "ωB97M(2)": 234.1, "CCSD(T)": 228.5}, {"member": "SnEt2 (X = Et)", "note": "It's within the check.", "ωB97M-V": 211.4, "PBE0-D3(BJ)": 204.3, "r²SCAN-D4": 190.4, "ωB97M(2)": 216.8, "CCSD(T)": 213.3}, {"member": "SnF2 (X = F)", "note": "It's within the check. SnF has a degenerate ground state, whose spin–orbit lowering (about 13 kJ/mol to first order) is treated only roughly, and may be missed in part or wholly. Every method shares that error.", "ωB97M-V": 505.4, "PBE0-D3(BJ)": 494.5, "r²SCAN-D4": 509.6, "ωB97M(2)": 507.8, "CCSD(T)": 503.4}, {"member": "SnCl2 (X = Cl)", "note": "It's within the check. SnCl has a degenerate ground state, whose spin–orbit lowering (about 13 kJ/mol to first order) is treated only roughly, and may be missed in part or wholly. Every method shares that error.", "ωB97M-V": 379.1, "PBE0-D3(BJ)": 379.8, "r²SCAN-D4": 385.0, "ωB97M(2)": 379.2, "CCSD(T)": 372.3}, {"member": "SnBr2 (X = Br)", "note": "It's within the check. SnBr has a degenerate ground state, whose spin–orbit lowering (about 14 kJ/mol to first order) is treated only roughly, and may be missed in part or wholly. Every method shares that error.", "ωB97M-V": 310.7, "PBE0-D3(BJ)": 323.6, "r²SCAN-D4": 328.3, "ωB97M(2)": 322.3, "CCSD(T)": 318.3}, {"member": "SnI2 (X = I)", "note": "It's within the check. SnI has a degenerate ground state, whose spin–orbit lowering (about 15 kJ/mol to first order) is treated only roughly, and may be missed in part or wholly. Every method shares that error.", "ωB97M-V": 237.9, "PBE0-D3(BJ)": 256.8, "r²SCAN-D4": 255.4, "ωB97M(2)": 253.5, "CCSD(T)": 250.0}, {"member": "Sn(NH2)2 (X = NH2, amido)", "ωB97M-V": 317.3, "PBE0-D3(BJ)": 307.7, "r²SCAN-D4": 303.2, "ωB97M(2)": 322.0, "CCSD(T)": 313.1}, {"member": "Sn(NMe2)2 (X = NMe2, dimethylamido)", "ωB97M-V": 247.1, "PBE0-D3(BJ)": 236.6, "r²SCAN-D4": 229.8, "ωB97M(2)": 256.1, "CCSD(T)": 252.1}, {"member": "Sn(NEtMe)2 (X = NEtMe, ethylmethylamido)", "ωB97M-V": 247.7, "PBE0-D3(BJ)": 236.8, "r²SCAN-D4": 230.0, "ωB97M(2)": 257.2, "CCSD(T)": 254.0}, {"member": "Sn(NEt2)2 (X = NEt2, diethylamido)", "ωB97M-V": 240.1, "PBE0-D3(BJ)": 228.9, "r²SCAN-D4": 221.8, "ωB97M(2)": 249.7, "CCSD(T)": 247.5}, {"member": "Sn(hmds)2 (X = hmds, bis(trimethylsilyl)amido)", "ωB97M-V": 329.2, "PBE0-D3(BJ)": 317.5, "r²SCAN-D4": 303.6, "ωB97M(2)": 334.4}, {"member": "Sn(OH)2 (X = OH, hydroxo)", "ωB97M-V": 399.9, "PBE0-D3(BJ)": 389.8, "r²SCAN-D4": 396.4, "ωB97M(2)": 406.9, "CCSD(T)": 400.8}, {"member": "Sn(OMe)2 (X = OMe, methoxo)", "ωB97M-V": 335.8, "PBE0-D3(BJ)": 322.8, "r²SCAN-D4": 325.0, "ωB97M(2)": 346.4, "CCSD(T)": 345.6}, {"member": "Sn(OEt)2 (X = OEt, ethoxo)", "ωB97M-V": 337.8, "PBE0-D3(BJ)": 324.1, "r²SCAN-D4": 326.4, "ωB97M(2)": 349.1, "CCSD(T)": 349.3}, {"member": "Sn(OiPr)2 (X = OiPr, isopropoxo)", "ωB97M-V": 346.7, "PBE0-D3(BJ)": 332.9, "r²SCAN-D4": 334.8, "ωB97M(2)": 357.1, "CCSD(T)": 356.2}, {"member": "Sn(OtBu)2 (X = OtBu, tert-butoxo)", "ωB97M-V": 344.4, "PBE0-D3(BJ)": 330.1, "r²SCAN-D4": 331.1, "ωB97M(2)": 354.1, "CCSD(T)": 353.6}, {"member": "Sn(OAc)2 (X = OAc, acetato)", "note": "The DFT code warned of OAc in CCSD(T) (other roots, reference not lowest), so that method's value is less sure.", "ωB97M-V": 414.1, "PBE0-D3(BJ)": 386.6, "r²SCAN-D4": 378.3, "ωB97M(2)": 413.5, "CCSD(T)": 411.3}, {"member": "Sn(acac)2 (X = acac, acetylacetonato)", "ωB97M-V": 351.5, "PBE0-D3(BJ)": 336.8, "r²SCAN-D4": 344.5, "ωB97M(2)": 357.2, "CCSD(T)": 350.5}, {"member": "Sn(tfac)2 (X = tfac, trifluoroacetylacetonato)", "ωB97M-V": 372.1, "PBE0-D3(BJ)": 355.7, "r²SCAN-D4": 364.9, "ωB97M(2)": 377.9, "CCSD(T)": 372.5}, {"member": "Sn(hfac)2 (X = hfac, hexafluoroacetylacetonato)", "ωB97M-V": 375.7, "PBE0-D3(BJ)": 357.1, "r²SCAN-D4": 365.7, "ωB97M(2)": 380.9}, {"member": "Sn(thd)2 (X = thd, 2,2,6,6-tetramethyl-3,5-heptanedionato)", "ωB97M-V": 374.2, "PBE0-D3(BJ)": 357.0, "r²SCAN-D4": 361.2, "ωB97M(2)": 377.9}, {"member": "Sn(acnac)2 (X = acnac, 4-methylamino-3-penten-2-onato)", "ωB97M-V": 327.2, "PBE0-D3(BJ)": 307.7, "r²SCAN-D4": 312.0, "ωB97M(2)": 335.6, "CCSD(T)": 328.8}, {"member": "Sn(nacnac)2 (X = nacnac, N,N'-dimethyl-2,4-pentanediiminato)", "ωB97M-V": 298.2, "PBE0-D3(BJ)": 279.6, "r²SCAN-D4": 279.3, "ωB97M(2)": 307.7}, {"member": "Sn(Me-amd)2 (X = Me-amd, N,N'-dimethylacetamidinato)", "note": "The DFT code warned of Me-amd in CCSD(T) (reference not lowest), so that method's value is less sure.", "ωB97M-V": 300.7, "PBE0-D3(BJ)": 287.1, "r²SCAN-D4": 281.4, "ωB97M(2)": 309.4, "CCSD(T)": 303.1}, {"member": "Sn(iPr-fmd)2 (X = iPr-fmd, N,N'-diisopropylformamidinato)", "ωB97M-V": 309.6, "PBE0-D3(BJ)": 293.8, "r²SCAN-D4": 286.4, "ωB97M(2)": 315.9}, {"member": "Sn(iPr-amd)2 (X = iPr-amd, N,N'-diisopropylacetamidinato)", "ωB97M-V": 307.1, "PBE0-D3(BJ)": 289.9, "r²SCAN-D4": 280.8, "ωB97M(2)": 312.1}, {"member": "Sn(guan)2 (X = guan, N,N'-diisopropyl-2-dimethylamidoguanidinato)", "ωB97M-V": 301.0, "PBE0-D3(BJ)": 283.8, "r²SCAN-D4": 271.7, "ωB97M(2)": 305.9}, {"member": "Sn(triaz)2 (X = triaz, 1,3-diisopropyltriazenido)", "ωB97M-V": 297.5, "PBE0-D3(BJ)": 273.4, "r²SCAN-D4": 262.0, "ωB97M(2)": 301.8}, {"member": "Sn(dmae)2 (X = dmae, 2-dimethylaminoethoxo)", "ωB97M-V": 394.9, "PBE0-D3(BJ)": 361.9, "r²SCAN-D4": 353.8, "ωB97M(2)": 402.7, "CCSD(T)": 406.4}, {"member": "Sn(dmap)2 (X = dmap, 1-dimethylamino-2-propoxo)", "ωB97M-V": 399.4, "PBE0-D3(BJ)": 365.5, "r²SCAN-D4": 356.8, "ωB97M(2)": 406.5, "CCSD(T)": 410.8}, {"member": "Sn(dmamp)2 (X = dmamp, 1-dimethylamino-2-methyl-2-propoxo)", "ωB97M-V": 395.8, "PBE0-D3(BJ)": 359.8, "r²SCAN-D4": 350.9, "ωB97M(2)": 403.0}, {"member": "Sn(dmp)2 (X = dmp, 3-dimethylaminopropyl)", "ωB97M-V": 268.4, "PBE0-D3(BJ)": 251.9, "r²SCAN-D4": 240.5, "ωB97M(2)": 272.3, "CCSD(T)": 268.3}], "agreement": {"margin": 4.0, "all methods": {"on_each_member's_sign": {"agree": 39, "disagree": 0}, "on_each_pair's_order": {"agree": 658, "disagree": 34, "too_close_to_tell": 49}}, "PBE0-D3(BJ) against ωB97M-V": {"on_each_member's_sign": {"agree": 39, "disagree": 0}, "on_each_pair's_order": {"agree": 688, "disagree": 11, "too_close_to_tell": 42}, "mean_difference": -12.4, "mean_absolute_difference_as_percent_of_the_mean_size": 4.5, "mean_absolute_difference_in_changes_between_members_as_percent_of_their_mean_size": 15.0}, "r²SCAN-D4 against ωB97M-V": {"on_each_member's_sign": {"agree": 39, "disagree": 0}, "on_each_pair's_order": {"agree": 676, "disagree": 27, "too_close_to_tell": 38}, "mean_difference": -16.4, "mean_absolute_difference_as_percent_of_the_mean_size": 6.0, "mean_absolute_difference_in_changes_between_members_as_percent_of_their_mean_size": 19.9}, "ωB97M(2) against ωB97M-V": {"on_each_member's_sign": {"agree": 39, "disagree": 0}, "on_each_pair's_order": {"agree": 694, "disagree": 3, "too_close_to_tell": 44}, "mean_difference": 8.0, "mean_absolute_difference_as_percent_of_the_mean_size": 2.6, "mean_absolute_difference_in_changes_between_members_as_percent_of_their_mean_size": 7.2}, "CCSD(T) against ωB97M-V": {"on_each_member's_sign": {"agree": 29, "disagree": 0}, "on_each_pair's_order": {"agree": 383, "disagree": 4, "too_close_to_tell": 19}, "mean_difference": 4.77, "mean_absolute_difference_as_percent_of_the_mean_size": 2.0, "mean_absolute_difference_in_changes_between_members_as_percent_of_their_mean_size": 8.3}}}, {"quantity": "the length of the bond that breaks, in Å", "methods_and_checks": ["Relaxed in PBE0-D3(BJ), in the DFT code. On 33 measured gas-phase bond lengths, PBE0-D3(BJ) is off by a mean of 0.009 Å (0.5%), and passes the marks that were set beforehand."], "members": [{"member": "SnH2 (X = H)", "PBE0-D3(BJ)": 1.774}, {"member": "SnMe2 (X = Me)", "PBE0-D3(BJ)": 2.19}, {"member": "SnEt2 (X = Et)", "PBE0-D3(BJ)": 2.199}, {"member": "SnF2 (X = F)", "PBE0-D3(BJ)": 1.934}, {"member": "SnCl2 (X = Cl)", "PBE0-D3(BJ)": 2.364}, {"member": "SnBr2 (X = Br)", "PBE0-D3(BJ)": 2.515}, {"member": "SnI2 (X = I)", "PBE0-D3(BJ)": 2.729}, {"member": "Sn(NH2)2 (X = NH2, amido)", "PBE0-D3(BJ)": 2.021}, {"member": "Sn(NMe2)2 (X = NMe2, dimethylamido)", "PBE0-D3(BJ)": 2.044}, {"member": "Sn(NEtMe)2 (X = NEtMe, ethylmethylamido)", "PBE0-D3(BJ)": 2.044}, {"member": "Sn(NEt2)2 (X = NEt2, diethylamido)", "PBE0-D3(BJ)": 2.047}, {"member": "Sn(hmds)2 (X = hmds, bis(trimethylsilyl)amido)", "PBE0-D3(BJ)": 2.086}, {"member": "Sn(OH)2 (X = OH, hydroxo)", "PBE0-D3(BJ)": 1.989}, {"member": "Sn(OMe)2 (X = OMe, methoxo)", "PBE0-D3(BJ)": 1.986}, {"member": "Sn(OEt)2 (X = OEt, ethoxo)", "PBE0-D3(BJ)": 1.987}, {"member": "Sn(OiPr)2 (X = OiPr, isopropoxo)", "PBE0-D3(BJ)": 1.986}, {"member": "Sn(OtBu)2 (X = OtBu, tert-butoxo)", "PBE0-D3(BJ)": 1.991}]}]}